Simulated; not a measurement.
{"formula": "Li3Rh2Ga3", "space_group": "R3m", "property": "plasma frequency and Fermi velocity", "method": {"name": "r²SCAN", "program": "The DFT code and BoltzTraP2 26.3.1", "known_error": "In our tests on 28 metals, its plasma frequencies missed the measured ones by 13% in the median and were mostly too high, most of all in the magnets Fe and FeSn, at 1.7 and 2.6 times the measured."}, "notes": ["BoltzTraP2 interpolated the bands from 4336 irreducible k-points. The sums over the Fermi surface are at 300 K, without spin–orbit coupling. The plasma frequency is Drude's, unscreened. All electrons are taken to have one mean free path λ, which isn't calculated. Correlations that make electrons heavier are left out."], "structure": {"cell": {"a": 4.231, "c": 20.81}, "sites": [["Li", "3a", 0, 0, 0], ["Li", "3a", 0, 0, 0.1289], ["Li", "3a", 0, 0, 0.5001], ["Rh", "3a", 0, 0, 0.2559], ["Rh", "3a", 0, 0, 0.7451], ["Ga", "3a", 0, 0, 0.3799], ["Ga", "3a", 0, 0, 0.6223], ["Ga", "3a", 0, 0, 0.8706]], "relaxed_in": "r²SCAN", "starting_structure": "a calculated one from the Alexandria database"}, "values": {"plasma_frequency_eV": 5.3, "rms_fermi_velocity_1e5_m_per_s": 6.34, "resistivity_times_mean_free_path_1e-16_ohm_m2": 12.5, "lowest_plasma_frequency_eV": 3.11, "highest_plasma_frequency_eV": 6.11, "resistivity_times_mean_free_path_along_best_axis_1e-16_ohm_m2": 9.77, "resistivity_times_mean_free_path_along_worst_axis_1e-16_ohm_m2": 28.6}, "ground_state": {"method": "r²SCAN", "program": "dft", "energy_above_hull_meV_per_atom": 0, "magnetic_order": "none"}, "notes_on_the_results": {"notes": ["The plasma frequency is 6.11 eV in the ab plane and 3.11 along c, with a root mean square of 5.30. On their own k-mesh, these sums have 0.36 states per eV and atom at the Fermi level.", "The resistivity times λ is 9.77 × 10⁻¹⁶ Ω m² in the ab plane and 28.6 along c, with a harmonic mean of 12.5."]}, "run_times": {"this_property": ["r²SCAN single point with band energies (8 atoms, 500 k-points, bands at 98 k-points): 18 s on 4 vCPUs (Intel Xeon).", "r²SCAN single point with band energies, 9 runs (8 atoms, 500 k-points): from 5 s (bands at 320 k-points) to 44 s (bands at 2,168 k-points) on 16 vCPUs, summing to 2.9 min.", "BoltzTraP2, band interpolation and Boltzmann transport, 4 runs (8 atoms, 5 bands): from 7 s (98 irreducible k-points) to 17 s (1,513 irreducible k-points) on 4 vCPUs (AMD EPYC), summing to 42 s.", "BoltzTraP2, band interpolation and Boltzmann transport (8 atoms, 5 bands, 4,336 irreducible k-points): 84 s on 32 vCPUs (AMD EPYC).", "Together these used 95 vCPU-minutes."]}}